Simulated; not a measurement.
{"formula": "Lu3Al5O12", "space_group": "Ia-3d", "property": "infrared spectrum", "method": {"name": "r²SCAN, from the harmonic vibrations at Γ and the Born charges", "program": "dft", "known_error": "In our tests of r²SCAN on 200 measured infrared and Raman lines of 41 crystals, half of the frequencies were within 1.6% and nine in ten within 7%, soft ones worst, but no intensity was compared with a measurement."}, "notes": ["By symmetry, the optical modes are 3A1g + 8Eg + 14T2g, seen in Raman spectra alone; 17T1u, seen in infrared spectra alone; and 5A1u + 5A2g + 5A2u + 10Eu + 14T1g + 16T2u, seen in neither.", "The lines are at their harmonic, transverse frequencies. Stability away from Γ wasn't calculated. Intensities are areas, averaged over directions and for a mole of the formula as it's written. A relative one has the largest as 100, and is null where symmetry forbids the line. Only the main shares of the kinetic energy are given. A line with no motion named may still stretch bonds.", "The remaining notes are on the crystal's structure and ground state.", "The gap in r²SCAN is typically 20 to 30% too narrow, by our tests."], "caution": "Some of these results are doubtful; see the notes after them.", "values": {"infrared_active_lines": 17, "strongest_line_cm-1": 713, "its_intensity_km_per_mol": 2522, "total_intensity_km_per_mol": 14638, "highest_polar_longitudinal_frequency_cm-1": 869, "lines": [{"frequency_cm-1": 88, "symmetry": "T1u", "relative_intensity": 0, "raman_active": false, "kinetic_energy": "Lu 92%"}, {"frequency_cm-1": 97, "symmetry": "T2u", "relative_intensity": null, "raman_active": false, "kinetic_energy": "Lu 96%"}, {"frequency_cm-1": 99, "symmetry": "T1g", "relative_intensity": null, "raman_active": false, "kinetic_energy": "Lu 98%"}, {"frequency_cm-1": 100, "symmetry": "T2g", "relative_intensity": null, "raman_active": true, "kinetic_energy": "Lu 97%"}, {"frequency_cm-1": 105, "symmetry": "T1g", "relative_intensity": null, "raman_active": false, "kinetic_energy": "Lu 97%"}, {"frequency_cm-1": 120, "symmetry": "T1u", "relative_intensity": 9, "raman_active": false, "kinetic_energy": "Lu 87%"}, {"frequency_cm-1": 124, "symmetry": "Eg", "relative_intensity": null, "raman_active": true, "kinetic_energy": "Lu 86%"}, {"frequency_cm-1": 131, "symmetry": "A2u", "relative_intensity": null, "raman_active": false, "kinetic_energy": "Lu 79%, O 15%"}, {"frequency_cm-1": 133, "symmetry": "A2g", "relative_intensity": null, "raman_active": false, "kinetic_energy": "Lu 91%"}, {"frequency_cm-1": 135, "symmetry": "T2u", "relative_intensity": null, "raman_active": false, "kinetic_energy": "Lu 93%"}, {"frequency_cm-1": 153, "symmetry": "T2g", "relative_intensity": null, "raman_active": true, "kinetic_energy": "Lu 96%"}, {"frequency_cm-1": 161, "symmetry": "T1u", "relative_intensity": 15, "raman_active": false, "kinetic_energy": "Al 41%, O 36%, Lu 23%"}, {"frequency_cm-1": 163, "symmetry": "Eu", "relative_intensity": null, "raman_active": false, "kinetic_energy": "Lu 93%"}, {"frequency_cm-1": 169, "symmetry": "T1g", "relative_intensity": null, "raman_active": false, "kinetic_energy": "Lu 91%"}, {"frequency_cm-1": 200, "symmetry": "T1u", "relative_intensity": 10, "raman_active": false, "kinetic_energy": "O 46%, Al 41%"}, {"frequency_cm-1": 218, "symmetry": "T2u", "relative_intensity": null, "raman_active": false, "kinetic_energy": "Al 55%, O 42%"}, {"frequency_cm-1": 233, "symmetry": "T2g", "relative_intensity": null, "raman_active": true, "kinetic_energy": "O 64%, Al 34%"}, {"frequency_cm-1": 238, "symmetry": "A2u", "relative_intensity": null, "raman_active": false, "kinetic_energy": "O 76%, Lu 18%"}, {"frequency_cm-1": 241, "symmetry": "T1g", "relative_intensity": null, "raman_active": false, "kinetic_energy": "O 57%, Al 36%"}, {"frequency_cm-1": 247, "symmetry": "Eu", "relative_intensity": null, "raman_active": false, "kinetic_energy": "Al 49%, O 48%"}, {"frequency_cm-1": 257, "symmetry": "T2g", "relative_intensity": null, "raman_active": true, "kinetic_energy": "O 73%, Al 25%"}, {"frequency_cm-1": 273, "symmetry": "T1u", "relative_intensity": 25, "raman_active": false, "kinetic_energy": "O 69%, Al 20%"}, {"frequency_cm-1": 277, "symmetry": "T2u", "relative_intensity": null, "raman_active": false, "kinetic_energy": "Al 62%, O 37%"}, {"frequency_cm-1": 279, "symmetry": "T1g", "relative_intensity": null, "raman_active": false, "kinetic_energy": "O 63%, Al 36%"}, {"frequency_cm-1": 289, "symmetry": "T2g", "relative_intensity": null, "raman_active": true, "kinetic_energy": "O 75%, Al 25%"}, {"frequency_cm-1": 303, "symmetry": "T1g", "relative_intensity": null, "raman_active": false, "kinetic_energy": "O 87%"}, {"frequency_cm-1": 306, "symmetry": "T2u", "relative_intensity": null, "raman_active": false, "kinetic_energy": "O 75%, Al 23%"}, {"frequency_cm-1": 312, "symmetry": "Eg", "relative_intensity": null, "raman_active": true, "kinetic_energy": "O 97%"}, {"frequency_cm-1": 318, "symmetry": "A2g", "relative_intensity": null, "raman_active": false, "kinetic_energy": "O 90%"}, {"frequency_cm-1": 318, "symmetry": "T1u", "relative_intensity": 33, "raman_active": false, "kinetic_energy": "O 52%, Al 44%"}, {"frequency_cm-1": 324, "symmetry": "A1u", "relative_intensity": null, "raman_active": false, "kinetic_energy": "O 55%, Al 45%"}, {"frequency_cm-1": 327, "symmetry": "Eg", "relative_intensity": null, "raman_active": true, "kinetic_energy": "O 75%, Al 16%"}, {"frequency_cm-1": 334, "symmetry": "T2u", "relative_intensity": null, "raman_active": false, "kinetic_energy": "O 55%, Al 44%"}, {"frequency_cm-1": 339, "symmetry": "Eu", "relative_intensity": null, "raman_active": false, "kinetic_energy": "Al 56%, O 43%"}, {"frequency_cm-1": 358, "symmetry": "T2u", "relative_intensity": null, "raman_active": false, "kinetic_energy": "O 65%, Al 34%"}, {"frequency_cm-1": 365, "symmetry": "T1g", "relative_intensity": null, "raman_active": false, "kinetic_energy": "O 83%, Al 17%"}, {"frequency_cm-1": 367, "symmetry": "Eu", "relative_intensity": null, "raman_active": false, "kinetic_energy": "O 88%"}, {"frequency_cm-1": 370, "symmetry": "T1u", "relative_intensity": 39, "raman_active": false, "kinetic_energy": "O 70%, Al 28%"}, {"frequency_cm-1": 374, "symmetry": "A1g", "relative_intensity": null, "raman_active": true, "kinetic_energy": "O 100%"}, {"frequency_cm-1": 374, "symmetry": "T2g", "relative_intensity": null, "raman_active": true, "kinetic_energy": "O 52%, Al 48%"}, {"frequency_cm-1": 376, "symmetry": "A2u", "relative_intensity": null, "raman_active": false, "kinetic_energy": "O 92%"}, {"frequency_cm-1": 376, "symmetry": "T2u", "relative_intensity": null, "raman_active": false, "kinetic_energy": "O 74%, Al 25%"}, {"frequency_cm-1": 377, "symmetry": "T1g", "relative_intensity": null, "raman_active": false, "kinetic_energy": "O 94%"}, {"frequency_cm-1": 382, "symmetry": "T1u", "relative_intensity": 7, "raman_active": false, "kinetic_energy": "O 79%, Al 20%"}, {"frequency_cm-1": 393, "symmetry": "Eg", "relative_intensity": null, "raman_active": true, "kinetic_energy": "O 92%"}, {"frequency_cm-1": 393, "symmetry": "T1u", "relative_intensity": 26, "raman_active": false, "kinetic_energy": "O 55%, Al 45%"}, {"frequency_cm-1": 405, "symmetry": "A1u", "relative_intensity": null, "raman_active": false, "kinetic_energy": "Al 56%, O 44%"}, {"frequency_cm-1": 414, "symmetry": "T2g", "relative_intensity": null, "raman_active": true, "kinetic_energy": "O 95%"}, {"frequency_cm-1": 418, "symmetry": "T1g", "relative_intensity": null, "raman_active": false, "kinetic_energy": "O 81%, Al 19%"}, {"frequency_cm-1": 418, "symmetry": "A2g", "relative_intensity": null, "raman_active": false, "kinetic_energy": "O 68%, Al 28%"}, {"frequency_cm-1": 437, "symmetry": "T1u", "relative_intensity": 91, "raman_active": false, "kinetic_energy": "O 65%, Al 35%", "motion": "stretches Al–O"}, {"frequency_cm-1": 440, "symmetry": "T2u", "relative_intensity": null, "raman_active": false, "kinetic_energy": "O 55%, Al 45%", "motion": "stretches Al–O"}, {"frequency_cm-1": 441, "symmetry": "T2g", "relative_intensity": null, "raman_active": true, "kinetic_energy": "O 71%, Al 29%"}, {"frequency_cm-1": 445, "symmetry": "Eu", "relative_intensity": null, "raman_active": false, "kinetic_energy": "O 52%, Al 48%", "motion": "stretches Al–O"}, {"frequency_cm-1": 447, "symmetry": "Eu", "relative_intensity": null, "raman_active": false, "kinetic_energy": "O 62%, Al 37%"}, {"frequency_cm-1": 448, "symmetry": "A1u", "relative_intensity": null, "raman_active": false, "kinetic_energy": "O 71%, Al 29%"}, {"frequency_cm-1": 452, "symmetry": "T1g", "relative_intensity": null, "raman_active": false, "kinetic_energy": "O 93%"}, {"frequency_cm-1": 455, "symmetry": "T1u", "relative_intensity": 77, "raman_active": false, "kinetic_energy": "Al 68%, O 31%"}, {"frequency_cm-1": 473, "symmetry": "A2u", "relative_intensity": null, "raman_active": false, "kinetic_energy": "Al 81%, O 18%", "motion": "stretches Al–O"}, {"frequency_cm-1": 475, "symmetry": "T2g", "relative_intensity": null, "raman_active": true, "kinetic_energy": "O 92%"}, {"frequency_cm-1": 476, "symmetry": "T1u", "relative_intensity": 20, "raman_active": false, "kinetic_energy": "O 62%, Al 38%", "motion": "stretches Al–O"}, {"frequency_cm-1": 480, "symmetry": "T2u", "relative_intensity": null, "raman_active": false, "kinetic_energy": "Al 66%, O 33%", "motion": "stretches Al–O"}, {"frequency_cm-1": 516, "symmetry": "A2g", "relative_intensity": null, "raman_active": false, "kinetic_energy": "O 68%, Al 32%"}, {"frequency_cm-1": 516, "symmetry": "T1u", "relative_intensity": 25, "raman_active": false, "kinetic_energy": "Al 61%, O 38%", "motion": "stretches Al–O"}, {"frequency_cm-1": 518, "symmetry": "T2u", "relative_intensity": null, "raman_active": false, "kinetic_energy": "O 92%"}, {"frequency_cm-1": 522, "symmetry": "Eg", "relative_intensity": null, "raman_active": true, "kinetic_energy": "O 90%"}, {"frequency_cm-1": 529, "symmetry": "Eu", "relative_intensity": null, "raman_active": false, "kinetic_energy": "O 83%, Al 16%"}, {"frequency_cm-1": 533, "symmetry": "T1g", "relative_intensity": null, "raman_active": false, "kinetic_energy": "O 95%"}, {"frequency_cm-1": 536, "symmetry": "Eg", "relative_intensity": null, "raman_active": true, "kinetic_energy": "O 82%, Al 17%"}, {"frequency_cm-1": 549, "symmetry": "T2g", "relative_intensity": null, "raman_active": true, "kinetic_energy": "O 96%"}, {"frequency_cm-1": 565, "symmetry": "A1g", "relative_intensity": null, "raman_active": true, "kinetic_energy": "O 100%"}, {"frequency_cm-1": 569, "symmetry": "T1u", "relative_intensity": 9, "raman_active": false, "kinetic_energy": "O 65%, Al 35%", "motion": "stretches Al–O"}, {"frequency_cm-1": 573, "symmetry": "T2u", "relative_intensity": null, "raman_active": false, "kinetic_energy": "O 70%, Al 29%"}, {"frequency_cm-1": 586, "symmetry": "T2u", "relative_intensity": null, "raman_active": false, "kinetic_energy": "O 73%, Al 27%", "motion": "stretches Al–O"}, {"frequency_cm-1": 601, "symmetry": "T2g", "relative_intensity": null, "raman_active": true, "kinetic_energy": "O 83%, Al 17%"}, {"frequency_cm-1": 614, "symmetry": "Eu", "relative_intensity": null, "raman_active": false, "kinetic_energy": "O 74%, Al 25%"}, {"frequency_cm-1": 659, "symmetry": "A1u", "relative_intensity": null, "raman_active": false, "kinetic_energy": "O 71%, Al 29%", "motion": "stretches Al–O"}, {"frequency_cm-1": 702, "symmetry": "T1g", "relative_intensity": null, "raman_active": false, "kinetic_energy": "O 66%, Al 34%", "motion": "stretches Al–O"}, {"frequency_cm-1": 713, "symmetry": "T1u", "relative_intensity": 100, "raman_active": false, "kinetic_energy": "O 66%, Al 34%", "motion": "stretches Al–O"}, {"frequency_cm-1": 715, "symmetry": "T2g", "relative_intensity": null, "raman_active": true, "kinetic_energy": "O 66%, Al 34%", "motion": "stretches Al–O"}, {"frequency_cm-1": 718, "symmetry": "T2u", "relative_intensity": null, "raman_active": false, "kinetic_energy": "O 74%, Al 26%", "motion": "stretches Al–O"}, {"frequency_cm-1": 727, "symmetry": "Eg", "relative_intensity": null, "raman_active": true, "kinetic_energy": "O 100%", "motion": "stretches Al–O"}, {"frequency_cm-1": 739, "symmetry": "T1g", "relative_intensity": null, "raman_active": false, "kinetic_energy": "O 93%", "motion": "stretches Al–O"}, {"frequency_cm-1": 742, "symmetry": "T2g", "relative_intensity": null, "raman_active": true, "kinetic_energy": "O 60%, Al 40%", "motion": "stretches Al–O"}, {"frequency_cm-1": 745, "symmetry": "T1u", "relative_intensity": 63, "raman_active": false, "kinetic_energy": "O 66%, Al 34%", "motion": "stretches Al–O"}, {"frequency_cm-1": 764, "symmetry": "Eu", "relative_intensity": null, "raman_active": false, "kinetic_energy": "O 85%", "motion": "stretches Al–O"}, {"frequency_cm-1": 767, "symmetry": "T2u", "relative_intensity": null, "raman_active": false, "kinetic_energy": "O 70%, Al 30%", "motion": "stretches Al–O"}, {"frequency_cm-1": 776, "symmetry": "A2u", "relative_intensity": null, "raman_active": false, "kinetic_energy": "O 99%", "motion": "stretches Al–O"}, {"frequency_cm-1": 777, "symmetry": "Eu", "relative_intensity": null, "raman_active": false, "kinetic_energy": "O 61%, Al 39%", "motion": "stretches Al–O"}, {"frequency_cm-1": 779, "symmetry": "Eg", "relative_intensity": null, "raman_active": true, "kinetic_energy": "O 56%, Al 44%", "motion": "stretches Al–O"}, {"frequency_cm-1": 799, "symmetry": "A1g", "relative_intensity": null, "raman_active": true, "kinetic_energy": "O 100%", "motion": "stretches Al–O"}, {"frequency_cm-1": 802, "symmetry": "T2u", "relative_intensity": null, "raman_active": false, "kinetic_energy": "O 82%, Al 17%", "motion": "stretches Al–O"}, {"frequency_cm-1": 809, "symmetry": "T1g", "relative_intensity": null, "raman_active": false, "kinetic_energy": "O 79%, Al 20%", "motion": "stretches Al–O"}, {"frequency_cm-1": 809, "symmetry": "T1u", "relative_intensity": 31, "raman_active": false, "kinetic_energy": "O 67%, Al 33%", "motion": "stretches Al–O"}, {"frequency_cm-1": 864, "symmetry": "A2g", "relative_intensity": null, "raman_active": false, "kinetic_energy": "O 69%, Al 30%", "motion": "stretches Al–O"}, {"frequency_cm-1": 875, "symmetry": "T2g", "relative_intensity": null, "raman_active": true, "kinetic_energy": "O 68%, Al 32%", "motion": "stretches Al–O"}, {"frequency_cm-1": 886, "symmetry": "A1u", "relative_intensity": null, "raman_active": false, "kinetic_energy": "O 60%, Al 40%", "motion": "stretches Al–O"}]}, "structure": {"cell": {"a": 11.897}, "sites": [["Lu", "24c", 0.125, 0, 0.25], ["Al", "16a", 0, 0, 0], ["Al", "24d", 0.375, 0, 0.25], ["O", "96h", 0.0298, 0.0522, 0.6494]], "relaxed_in": "r²SCAN", "starting_structure": "a calculated one from the Materials Project"}, "ground_state": {"method": "r²SCAN", "program": "dft", "energy_above_hull_meV_per_atom": 0, "magnetic_order": "none"}, "notes_on_the_results": {"notes": ["The second strongest line, at 437 cm⁻¹, is 91% as strong as the strongest, so a small error could make them change places.", "The Born charges, as means over directions and each element's atoms, are 3.64 for Lu, 2.83 for Al and −2.09 for O. A flat surface's strongest phonon polariton, at which the permittivity is −1, lies at 843 cm⁻¹."]}, "run_times": {"this_property": ["r²SCAN DFPT Γ-point phonons, permittivity and Born charges with their ground state (80 atoms, 3×3×3 k-mesh): 55 min on 16 vCPUs (AMD EPYC)."]}}